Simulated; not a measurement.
{"formula": "RbFeNpN3", "space_group": "P-1", "property": "relaxed structure and formation energy", "method": {"name": "r²SCAN", "program": "dft", "known_error": "On compounds of Pa to Cm in our tests, with or without rVV10, it missed over 50 measured formation enthalpies by 0.07 to 0.08 eV per atom and 147 volumes by 2.2% on average."}, "notes": ["A learned potential took the relaxation's first steps, and DFT finished it. No distortion of lower symmetry was looked for, except any that an order of spins or orbitals brings, so the crystal may be unstable against one.", "The values with spin–orbit coupling rest on a further run, with no atom moved and the spins started along c. All the others leave it out. With Pa to Cm we haven't tested the coupling's effect on the formation energy against measurement, and it can differ much between functionals and between programs.", "The hull is built from a list of measured and predicted phases of these elements, in the same method. Most of those were relaxed by a learned potential and then loosely by DFT, which in a few left the potential's cell as it was.", "In our tests the cohesive energies of 22 transition metals missed by 0.4 eV per atom on average, and a compound carries its elements' errors in proportion.", "In our tests the cohesive energies of Th to Cm missed by up to 1 eV per atom.", "A label such as N1 counts that element's sites, in the structure's order.", "Our list of phases has no other structure of this formula, so none was compared.", "A partly filled 5f shell has several states in r²SCAN, and a calculation can end in one that is up to 0.1 eV per atom above the lowest, with another gap and another ranking of the magnetic orders. An order of the 5f electrons can distort a crystal far more here than it really does: in our tests it strained a cubic one by 3.5%.", "The moments on neptunium are the spins alone, without the orbital moment, which opposes the spin and is usually as large or larger. The real moments on neptunium, and their order, may be quite different, or they may vanish.", "Neptunium has no stable isotope, so this crystal is radioactive.", "r²SCAN can choose the wrong magnetic order, or give one to a crystal that really has none."], "structure": {"cell": {"a": 3.488, "b": 7.984, "c": 8.316, "alpha": 73.41, "beta": 89.02, "gamma": 86.88}, "sites": [["Rb", "2i", 0.2354, 0.2021, 0.2724], ["Fe", "2i", 0.2284, 0.0845, 0.9041], ["Np", "2i", 0.2709, 0.6599, 0.3438], ["N", "2i", 0.1864, 0.168, 0.6626], ["N", "2i", 0.2703, 0.8455, 0.046], ["N", "2i", 0.2871, 0.515, 0.6362]], "relaxed_in": "r²SCAN", "before_relaxation": {"source": "a calculated one from the Alexandria database", "space_group": "P2_1/m", "cell": {"a": 8.057, "b": 3.441, "c": 8.198, "beta": 108.56}, "sites": [["Rb", "2e", 0.2081, 0.25, 0.2336], ["Fe", "2e", 0.0671, 0.25, 0.6011], ["Np", "2e", 0.6642, 0.25, 0.1556], ["N", "2e", 0.1672, 0.25, 0.8409], ["N", "2e", 0.5134, 0.25, 0.8702], ["N", "2e", 0.8503, 0.25, 0.4386]]}}, "values": {"formation_energy_eV_per_atom": -0.731, "energy_above_hull_meV_per_atom": 12, "cohesive_energy_eV_per_atom": 4.75, "band_gap_eV": 0.47, "gap_is_direct": true, "least_direct_gap_eV": 0.47, "density_g_per_cm3": 6.3, "volume_Å3_per_atom": 18.47, "magnetic_order": "antiferromagnetic", "kind_of_order_is_decided_in_this_method": true, "net_moment_μB_per_formula_unit": 0.0, "formation_energy_with_spin_orbit_eV_per_atom": -0.747, "band_gap_with_spin_orbit_eV": 0.42, "dimensions_of_bonding": 3, "is_polar": false, "nearest_neighbours_Å": {"Fe–N": 1.87, "Np–N": 2.0, "Rb–N": 3.08}, "neighbours": {"Rb": "7 N at 3.08 to 3.40 Å [1 more N at 3.83 Å]", "Fe": "4 N at 1.87 to 1.95 Å, 2 Fe at 2.41 and 2.56 Å and 2 Np at 2.96 and 3.05 Å", "Np": "6 N (2 at 2.00 to 2.04 and 4 at 2.38 to 2.50 Å, the nearest two 177° apart), 2 Fe at 2.96 and 3.05 Å and 4 Np (1 at 3.43, 2 at 3.49 and 1 at 3.66 Å)", "N1": "1 Fe at 1.93 Å, 2 Np at 2.04 and 2.39 Å and 3 Rb (1 at 3.18, 1 at 3.27 and 1 at 3.40 Å)", "N2": "3 Fe (1 at 1.87, 1 at 1.94 and 1 at 1.95 Å), 1 Np at 2.50 Å and 2 Rb at 3.24 and 3.33 Å", "N3": "3 Np (1 at 2.00, 1 at 2.38 and 1 at 2.43 Å) and 2 Rb at 3.08 and 3.14 Å"}, "shortest_distances_of_other_pairs_Å": {"Rb–Fe": 3.45, "Rb–Rb": 3.49, "Rb–Np": 3.88}, "lowest_mixture_of_other_formulas": [{"formula": "Np16N25", "space_group": "R3", "share_of_atoms": 0.427, "formation_energy_eV_per_atom": -1.52, "structure_is_by_analogy": true}, {"formula": "RbFe2N2", "space_group": "I4/mmm", "share_of_atoms": 0.417, "formation_energy_eV_per_atom": -0.174, "structure_is_from": "Alexandria"}, {"formula": "RbN2", "space_group": "Cmcm", "share_of_atoms": 0.109, "formation_energy_eV_per_atom": -0.19, "structure_is_from": "Alexandria"}, {"formula": "Rb", "share_of_atoms": 0.047}], "energy_above_that_mixture_meV_per_atom": 12}, "notes_on_the_results": {"notes": ["The crystal's relaxation began in space group P2_1/m with 12 atoms in the primitive cell, and didn't keep that symmetry.", "Through its 4 N, Fe shares edges with 2 Fe and 2 Np, and corners with 2 Fe (Fe–N–Fe 132°) and 1 Np. Through its 6 N, Np shares edges with 2 Fe and 4 Np, and a corner with 1 Fe. That count leaves out Rb.", "The formation energy is relative to bcc Rb, ferromagnetic bcc Fe, α-Np and N₂ molecules.", "Its gap is called direct or indirect in the zone of the magnetic cell, which is twice as large as the crystal's primitive cell and folds its bands. r²SCAN puts the filled 5f levels of neptunium too high and the empty ones too low, so the real gap may be much wider than r²SCAN's.", "Spin–orbit coupling changes the gap by at most a third, and on average narrows the direct gaps by under a third of the least one, so the bands are taken not to be inverted by it."]}, "run_times": {"relaxation_and_ground_state": ["The learned potential PET-OMat, first guess at the structure, which DFT may not use (12 atoms): 9 s on 4 vCPUs (AMD EPYC).", "r²SCAN single point, 4 runs (12 atoms): from 44 s (150 k-points, light settings) to 78 s (48 k-points, spin-polarised) on 4 vCPUs (Intel Xeon), summing to 4.5 min.", "r²SCAN single point, 98 runs (spin-polarised): from 21 s (12 atoms, 150 k-points, light settings) to 5.0 min (24 atoms, 100 k-points, light settings) on 16 vCPUs, summing to 2.7 h.", "r²SCAN relaxation, 9 runs (spin-polarised): from 1.8 min (12 atoms, 180 k-points, 10 steps) to 48 min (24 atoms, 96 k-points, 16 steps) on 16 vCPUs, summing to 2.0 h.", "r²SCAN single point with band energies, 3 runs (24 atoms, spin-polarised): from 1.7 min (36 k-points, bands at 11 k-points) to 4.2 min (96 k-points, bands at 149 k-points) on 16 vCPUs (Intel Xeon), summing to 8.4 min.", "r²SCAN+SOC single point with band energies, 2 runs (24 atoms, 36 k-points): 19 min (bands at 11 k-points) and 63 min (with a search for the band edges over many further k-points) on 16 vCPUs (Intel Xeon).", "Together these used 100 vCPU-hours."]}}